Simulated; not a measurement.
{"series": "on bare Co(0001): TiL₄ dissociates at its bond to L", "what_changes": "the ligand L", "about": "These values are gathered from the members' own records, and the series may have further members that aren't given here. A pair of members is compared in the methods that have both. The methods disagree on it if two put it in opposite orders, each by more than any stated margin, and it's otherwise too close to tell if one is within that margin. Signs are counted likewise. A percentage is null where the mean size is within the margin. Agreement between methods doesn't show that they're right.", "quantities": [{"quantity": "the barrier from the lowest earlier minimum on the surface to the saddle, in eV", "methods_and_checks": ["Plane-wave PAW DFT on slabs in the DFT code, with no zero-point terms. A learned potential proposed the structures, r²SCAN+rVV10 converged them, and any other method is a single point on those. This sort of step missed our check against measurements. Against 10 barriers from the gas to the dissociation of H₂, CH₄ and NH₃ on elemental metals, derived from experiments, r²SCAN+rVV10 was off by 0.34 eV on average (55% of their mean size), and too low in 9. Of 24 differences over 0.3 eV between those cases, r²SCAN+rVV10 had the right sign in 24, and was off by 0.26 eV (35%) on average. Most of the references are for a rigid face, where ours relaxes. That of H₂ on Ru is on the way in from the gas, where ours is a later saddle. No precursor was checked. The methods' agreement is therefore also counted without them."], "members": [{"member": "Cl", "r²SCAN+rVV10": 0.19, "rev-vdW-DF2": 0.23, "RPBE": 0.24}, {"member": "NMe₂", "note": "Its own record lists a doubt.", "r²SCAN+rVV10": 0.52, "rev-vdW-DF2": 0.47, "RPBE": 0.27}], "agreement": {"margin": 0.03, "rev-vdW-DF2 against r²SCAN+rVV10": {"on_each_member's_sign": {"agree": 2, "disagree": 0}, "on_each_pair's_order": {"agree": 1, "disagree": 0}, "mean_difference": -0.005, "mean_absolute_difference_as_percent_of_the_mean_size": 12.7, "mean_absolute_difference_in_changes_between_members_as_percent_of_their_mean_size": 27.3}, "RPBE against r²SCAN+rVV10": {"on_each_member's_sign": {"agree": 2, "disagree": 0}, "on_each_pair's_order": {"agree": 0, "disagree": 0, "too_close_to_tell": 1}, "mean_difference": -0.1, "mean_absolute_difference_as_percent_of_the_mean_size": 42.3, "mean_absolute_difference_in_changes_between_members_as_percent_of_their_mean_size": 90.9}}}, {"quantity": "the largest rise on the whole way from the reactants to the products, any desorption included, in eV", "methods_and_checks": ["Plane-wave PAW DFT on slabs in the DFT code, with no zero-point terms. A learned potential proposed the structures, r²SCAN+rVV10 converged them, and any other method is a single point on those. This sort of step missed our check against measurements. Against 10 barriers from the gas to the dissociation of H₂, CH₄ and NH₃ on elemental metals, derived from experiments, r²SCAN+rVV10 was off by 0.34 eV on average (55% of their mean size), and too low in 9. Of 24 differences over 0.3 eV between those cases, r²SCAN+rVV10 had the right sign in 24, and was off by 0.26 eV (35%) on average. Most of the references are for a rigid face, where ours relaxes. That of H₂ on Ru is on the way in from the gas, where ours is a later saddle. No precursor was checked. The methods' agreement is therefore also counted without them."], "members": [{"member": "Cl", "r²SCAN+rVV10": 0.19, "rev-vdW-DF2": 0.23, "RPBE": 0.24}, {"member": "NMe₂", "note": "Its own record lists a doubt.", "r²SCAN+rVV10": 0.52, "rev-vdW-DF2": 0.47, "RPBE": 1.73}], "agreement": {"margin": 0.03, "rev-vdW-DF2 against r²SCAN+rVV10": {"on_each_member's_sign": {"agree": 2, "disagree": 0}, "on_each_pair's_order": {"agree": 1, "disagree": 0}, "mean_difference": -0.005, "mean_absolute_difference_as_percent_of_the_mean_size": 12.7, "mean_absolute_difference_in_changes_between_members_as_percent_of_their_mean_size": 27.3}, "RPBE against r²SCAN+rVV10": {"on_each_member's_sign": {"agree": 2, "disagree": 0}, "on_each_pair's_order": {"agree": 1, "disagree": 0}, "mean_difference": 0.63, "mean_absolute_difference_as_percent_of_the_mean_size": 177.5, "mean_absolute_difference_in_changes_between_members_as_percent_of_their_mean_size": 351.5}}}, {"quantity": "the saddle's energy from the gas, in eV", "methods_and_checks": ["Plane-wave PAW DFT on slabs in the DFT code, with no zero-point terms. A learned potential proposed the structures, r²SCAN+rVV10 converged them, and any other method is a single point on those. This sort of step missed our check against measurements. Against 10 barriers from the gas to the dissociation of H₂, CH₄ and NH₃ on elemental metals, derived from experiments, r²SCAN+rVV10 was off by 0.34 eV on average (55% of their mean size), and too low in 9. Of 24 differences over 0.3 eV between those cases, r²SCAN+rVV10 had the right sign in 24, and was off by 0.26 eV (35%) on average. Most of the references are for a rigid face, where ours relaxes. That of H₂ on Ru is on the way in from the gas, where ours is a later saddle. No precursor was checked. The methods' agreement is therefore also counted without them."], "members": [{"member": "Cl", "r²SCAN+rVV10": -2.5, "rev-vdW-DF2": -2.12, "RPBE": -0.14}, {"member": "NMe₂", "note": "Its own record lists a doubt.", "r²SCAN+rVV10": -1.78, "rev-vdW-DF2": -1.3, "RPBE": 1.73}], "agreement": {"margin": 0.03, "rev-vdW-DF2 against r²SCAN+rVV10": {"on_each_member's_sign": {"agree": 2, "disagree": 0}, "on_each_pair's_order": {"agree": 1, "disagree": 0}, "mean_difference": 0.43, "mean_absolute_difference_as_percent_of_the_mean_size": 20.1, "mean_absolute_difference_in_changes_between_members_as_percent_of_their_mean_size": 13.9}, "RPBE against r²SCAN+rVV10": {"on_each_member's_sign": {"agree": 1, "disagree": 1}, "on_each_pair's_order": {"agree": 1, "disagree": 0}, "mean_difference": 2.93, "mean_absolute_difference_as_percent_of_the_mean_size": 137.1, "mean_absolute_difference_in_changes_between_members_as_percent_of_their_mean_size": 159.7}}}, {"quantity": "the adsorption energy, in eV", "methods_and_checks": ["Plane-wave PAW DFT on slabs in the DFT code, with no zero-point terms. A learned potential proposed the structures, r²SCAN+rVV10 converged them, and any other method is a single point on those. This sort of step missed our check against measurements. Against 10 barriers from the gas to the dissociation of H₂, CH₄ and NH₃ on elemental metals, derived from experiments, r²SCAN+rVV10 was off by 0.34 eV on average (55% of their mean size), and too low in 9. Of 24 differences over 0.3 eV between those cases, r²SCAN+rVV10 had the right sign in 24, and was off by 0.26 eV (35%) on average. Most of the references are for a rigid face, where ours relaxes. That of H₂ on Ru is on the way in from the gas, where ours is a later saddle. No precursor was checked. The methods' agreement is therefore also counted without them."], "members": [{"member": "Cl", "r²SCAN+rVV10": -2.69, "rev-vdW-DF2": -2.35, "RPBE": -0.38}, {"member": "NMe₂", "note": "Its own record lists a doubt.", "r²SCAN+rVV10": -2.29, "rev-vdW-DF2": -1.77, "RPBE": 1.45}], "agreement": {"margin": 0.03, "rev-vdW-DF2 against r²SCAN+rVV10": {"on_each_member's_sign": {"agree": 2, "disagree": 0}, "on_each_pair's_order": {"agree": 1, "disagree": 0}, "mean_difference": 0.43, "mean_absolute_difference_as_percent_of_the_mean_size": 17.3, "mean_absolute_difference_in_changes_between_members_as_percent_of_their_mean_size": 45.0}, "RPBE against r²SCAN+rVV10": {"on_each_member's_sign": {"agree": 1, "disagree": 1}, "on_each_pair's_order": {"agree": 1, "disagree": 0}, "mean_difference": 3.03, "mean_absolute_difference_as_percent_of_the_mean_size": 121.5, "mean_absolute_difference_in_changes_between_members_as_percent_of_their_mean_size": 357.5}}}, {"quantity": "the reaction energy, in eV", "methods_and_checks": ["Plane-wave PAW DFT on slabs in the DFT code, with no zero-point terms. A learned potential proposed the structures, r²SCAN+rVV10 converged them, and any other method is a single point on those. This sort of step missed our check against measurements. Against 10 barriers from the gas to the dissociation of H₂, CH₄ and NH₃ on elemental metals, derived from experiments, r²SCAN+rVV10 was off by 0.34 eV on average (55% of their mean size), and too low in 9. Of 24 differences over 0.3 eV between those cases, r²SCAN+rVV10 had the right sign in 24, and was off by 0.26 eV (35%) on average. Most of the references are for a rigid face, where ours relaxes. That of H₂ on Ru is on the way in from the gas, where ours is a later saddle. No precursor was checked. The methods' agreement is therefore also counted without them."], "members": [{"member": "Cl", "r²SCAN+rVV10": -2.75, "rev-vdW-DF2": -2.35, "RPBE": -0.56}, {"member": "NMe₂", "note": "Its own record lists a doubt.", "r²SCAN+rVV10": -2.31, "rev-vdW-DF2": -1.83, "RPBE": 1.24}], "agreement": {"margin": 0.03, "rev-vdW-DF2 against r²SCAN+rVV10": {"on_each_member's_sign": {"agree": 2, "disagree": 0}, "on_each_pair's_order": {"agree": 1, "disagree": 0}, "mean_difference": 0.44, "mean_absolute_difference_as_percent_of_the_mean_size": 17.4, "mean_absolute_difference_in_changes_between_members_as_percent_of_their_mean_size": 18.2}, "RPBE against r²SCAN+rVV10": {"on_each_member's_sign": {"agree": 1, "disagree": 1}, "on_each_pair's_order": {"agree": 1, "disagree": 0}, "mean_difference": 2.87, "mean_absolute_difference_as_percent_of_the_mean_size": 113.4, "mean_absolute_difference_in_changes_between_members_as_percent_of_their_mean_size": 309.1}}}]}